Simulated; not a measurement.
{"formula": "Ba3CoNb2O9", "space_group": "P-3m1", "property": "orbital make-up of the electronic states", "method": {"name": "r²SCAN+U (U = 2.3 eV on Co), with Löwdin's projections of the states", "program": "our DFT code", "known_error": "In our tests on eleven compounds of Cr to Ni, VASP's U, which acts on other orbitals than our DFT code's, gave the d states 1 to 9 points more of the valence edge, in one made the lowest empty state another band's, and moved the d states' centre up by up to 0.4 eV and the anion's p down by up to 0.6 in the five where those were compared, while another choice of orbitals often changes a share by 10 to 60% of itself."}, "notes": ["Our DFT code projects the states on free atoms' orbitals, made orthogonal by Löwdin's method, and our own script averages over energy, so counts and shares are approximate.", "A shell's centre is the mean energy of the middle 80% of its filled states, over all its element's atoms, and its marks are the means around their 10% and 90% points. Its count includes its share of the bonds, so a formally empty shell has one too.", "What a shell has below the lowest energy that is counted, as in the 2s bands of N, O and F, is left out, so its count can be short.", "Energies are from the valence-band top, and states are counted down to −12 eV, or −17 for Ba 5p. A shell may have gaps between its marks, so its centre is a mean and needn't be a level. Weight in a distant band can pull a mark far out, and the centre too.", "The U lowers the filled states of the shell that it acts on and raises the empty ones, so these figures depend on its size.", "The shares of the highest filled and the lowest empty state are means over any states that are degenerate with them. Those within 0.3 eV can differ, since a flatter band nearby can outweigh that state.", "The rest of the states lies in shells that aren't named, such as most elements' outer s, or in no orbital, as between the atoms. Most metals' empty p shells aren't projected on, so their neighbours' counts and shares take in part of that weight.", "The empty d shell of Ba is projected on for the shares, and not for the counts.", "The d shell of Ba is wide enough to take in part of the neighbours' states, so its weight in the filled states can be too high.", "These states are calculated without spin–orbit coupling, which would split Ba 5p.", "The remaining notes are on the crystal's structure and ground state.", "In our tests on oxides, the gap in r²SCAN with a U missed measured ones by 0.5 eV on average, and was about as often too wide as too narrow.", "r²SCAN+U can choose the wrong magnetic order, or give one to a crystal that really has none."], "caution": "The crystal's structure or ground state is in some doubt; see the notes after the results.", "values": {"filled_shells": {"Ba 5p": {"electrons_per_atom": 5.9, "centre_eV": -10.84, "lower_mark_eV": -11.2, "upper_mark_eV": -9.4}, "Co 3d": {"electrons_per_atom": 7.2, "centre_eV": -2.48, "lower_mark_eV": -5.0, "upper_mark_eV": -0.2}, "Nb 4d": {"electrons_per_atom": 2.6, "centre_eV": -3.83, "lower_mark_eV": -5.6, "upper_mark_eV": -2.5}, "O 2p": {"electrons_per_atom": 5.1, "centre_eV": -2.43, "lower_mark_eV": -4.6, "upper_mark_eV": -0.9}}, "shares_within_0.3_eV_of_the_valence_band_top_percent": {"Co 3d": 66, "O 2p": 30, "Nb 4d": 2, "Ba 5d": 1, "the rest": 1}, "shares_within_0.3_eV_of_the_conduction_band_bottom_percent": {"Nb 4d": 53, "Co 3d": 27, "O 2p": 11, "Ba 5d": 5, "the rest": 4}, "shares_of_the_highest_filled_state_percent": {"Co 3d": 64, "O 2p": 33, "Ba 5d": 1, "Nb 4d": 1, "the rest": 1}, "shares_of_the_lowest_empty_state_percent": {"Nb 4d": 56, "Co 3d": 25, "O 2p": 9, "Ba 5d": 6, "the rest": 4}}, "structure": {"cell": {"a": 5.784, "c": 7.114}, "sites": [["Ba", "1a", 0, 0, 0], ["Ba", "2d", "1/3", "2/3", 0.3357], ["Co", "1b", 0, 0, 0.5], ["Nb", "2d", "1/3", "2/3", 0.8227], ["O", "3e", 0.5, 0, 0], ["O", "6i", 0.1722, 0.8278, 0.6753]], "relaxed_in": "r²SCAN+U (U = 2.3 eV on Co)", "starting_structure": "a calculated one from the Materials Project"}, "ground_state": {"method": "r²SCAN+U", "program": "our DFT code", "energy_above_hull_meV_per_atom": 0, "magnetic_order": "antiferromagnetic"}, "notes_on_the_results": {"notes": ["The highest energy at which Ba 5p holds most of the states is −10.52 eV, and the next band begins 5.00 eV above that.", "The remaining notes are on the crystal's structure and ground state.", "The electrons with a U may settle in several states, and this is the lowest that a search found in this cell."]}, "run_times": {"this_property": ["Our DFT code, r²SCAN+U single point with density of states, 2 runs (30 atoms, 5×5×5 k-mesh, 11×11×11 k-mesh for the density of states, spin-polarised): 2.4 to 4.4 min each on 16 vCPUs.", "Of these, the runs added for the analysis of the shells used 38 vCPU-minutes.", "Of these, the runs added for the analysis of the band edges used 70 vCPU-minutes."]}}